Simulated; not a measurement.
{"formula": "Tl2PaNpO6", "space_group": "I4/mmm", "property": "effective masses", "method": {"name": "r²SCAN without spin–orbit coupling or phonons, as the bare bands' conductivity masses, averaged over each edge's carriers at 300 K", "program": "The DFT code and BoltzTraP2 26.3.1"}, "notes": ["A carrier's mass is the harmonic mean over directions.", "The distance to the next band is the least at one k-point, among the states within 0.1 eV of the edge.", "The masses are averaged over magnetic domains.", "A density-of-states mass is that of one band with both spins which would hold as many carriers.", "The moments are held in their order, which a real crystal may have lost at 300 K. Another order, even of nearly the same energy, can halve or double a heavy mass.", "Values are capped at 50 mₑ. A heavier mass is only rough, and the interpolation's noise can make it far too light.", "In reality an actinide's 5f bands are much changed by spin–orbit coupling and by correlation, which are left out, so the figures for any edge that is made of them are only a rough guide.", "Coordinates of k are in the reciprocal axes of the conventional cell.", "The remaining notes are on the crystal's structure and ground state.", "Few compounds of Pa have been made, so a missing competing phase is likelier than usual.", "A partly filled 5f shell has several states in r²SCAN, and a calculation can end in one that is up to 0.1 eV per atom above the lowest, with another gap and another ranking of the magnetic orders. An order of the 5f electrons can distort a crystal far more here than it really does: in our tests it strained a cubic one by 3.5%.", "The ground state's moments on neptunium are the spins alone, without the orbital moments that spin–orbit coupling brings. The real moments on neptunium, and their order, may be quite different, or they may vanish.", "r²SCAN puts the filled 5f levels of neptunium too high and the empty ones too low, so the real gap may be much wider than r²SCAN's, as it was by 1.5 to 2 eV in our tests of three dioxides.", "r²SCAN can choose the wrong magnetic order, or give one to a crystal that really has none."], "caution": "Some of these results are doubtful; see the notes after them.", "structure": {"cell": {"a": 6.135, "c": 8.751}, "sites": [["Tl", "4d", 0, 0.5, 0.25], ["Pa", "2a", 0, 0, 0], ["Np", "2b", 0, 0, 0.5], ["O", "4e", 0, 0, 0.2395], ["O", "8h", 0.2578, 0.2578, 0]], "relaxed_in": "r²SCAN", "starting_structure": "a calculated one from the Alexandria database"}, "values": {"electron_mass_mₑ": 17, "electron_masses_by_direction_mₑ": {"in the ab plane": 12, "along c": "over 50"}, "electron_density_of_states_mass_mₑ": 9.9, "effective_density_of_conduction_states_at_300_K_per_cm3": 7.8e+20, "conduction_bottom_at": "Γ", "distance_to_the_next_conduction_band_of_its_spin_eV": 0.03, "distance_to_the_conduction_bottom_of_the_other_spin_eV": 0.41, "hole_mass_mₑ": 5.7, "hole_masses_by_direction_mₑ": {"in the ab plane": 4.3, "along c": 18}, "hole_density_of_states_mass_mₑ": 5.2, "effective_density_of_valence_states_at_300_K_per_cm3": 3e+20, "valence_top_at": "near k = (0.72, 0, 0)", "distance_to_the_next_valence_band_of_its_spin_eV": 0.4, "distance_to_the_valence_top_of_the_other_spin_eV": 1.14}, "ground_state": {"method": "r²SCAN", "program": "dft", "energy_above_hull_meV_per_atom": 26, "magnetic_order": "ferromagnetic", "kind_of_order_is_decided_in_this_method": false}, "notes_on_the_results": {"notes": ["Electrons, whose edge lies at Γ: 11.7 mₑ in the ab plane and 150 along c, with a harmonic mean of 16.9. Their density-of-states mass, that of one band with both spins which would hold as many carriers as all their valleys do, is 9.89 mₑ. At the edge's own wavevector, the next band of its spin lies 0.17 eV higher. Among the states within 0.1 eV of the edge, that vertical distance falls to about 0.03 eV. The other spin's edge lies about 0.41 eV higher.", "HSE06 puts the conduction bottom near k = (0.5, 0, 0), so the electrons' masses may differ from these.", "The gap of these bands, 1.09 eV, is well under HSE06's, 3.09, so their edges may be other states than the real ones, or have other shapes.", "The remaining notes are on the crystal's structure and ground state.", "The crystal's relaxation began in space group Fm-3m with 10 atoms in the primitive cell, and didn't keep that symmetry.", "The magnetic order is undecided, since the lowest states are too close to rank with confidence."], "on_the_method": {"known_error": "We have no test on magnets or on bands as narrow as its electrons' and holes', whose masses depend strongly on the functional, and whose real carriers often hop as small polarons."}}, "run_times": {"this_property": ["r²SCAN single point with band energies, 6 runs (10 atoms, 6×6×6 k-mesh, spin-polarised): from 35 s (bands at 1 k-point) to 50 s (bands at 320 k-points) on 16 vCPUs (Intel Xeon), summing to 4.2 min.", "BoltzTraP2, band interpolation and Boltzmann transport (10 atoms, 6 bands, 445 irreducible k-points): 10 s on 4 vCPUs (Intel Xeon).", "Together these used 69 vCPU-minutes."]}}